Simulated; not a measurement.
{"formula": "La2Ni3IrP4", "space_group": "P-4m2", "property": "Mössbauer parameters", "of": {"nucleus": "193Ir"}, "method": {"name": "r²SCAN", "program": "dft", "known_error": "These runs use the DFT code's usual PAW data, as the ground state did."}, "notes": ["The hyperfine field rests on the calculated magnetic order, leaves out its orbital and dipolar parts, which can be as large, and isn't given as a value. It has hardly been tested at this nucleus, and may be several times off.", "Spin–orbit coupling is left out, which can move the gradients at and beside Ir. In our tests it moved some heavy elements' by next to nothing, and Bi's in Bi₂Se₃ by over half.", "The gradients are those of the magnetic state, whose order, uneven filling of the orbitals or slight distortion can give a site a gradient or an asymmetry that the structure's symmetry forbids.", "The gradient at Ir depends on how its open d shell is filled, which spin–orbit coupling, left out here, can change. In our tests on four salts of Fe with nearly degenerate d orbitals, the splittings were mostly 1.6 to 3 times too large.", "The remaining notes are on the crystal's structure and ground state.", "r²SCAN can give a metal moments that are too large, or that the real one lacks, and can choose the wrong order."], "caution": "The crystal's structure or ground state is in some doubt; see the notes after the results.", "structure": {"cell": {"a": 4.1, "c": 9.435}, "sites": [["La", "2g", 0, 0.5, 0.2592], ["Ni", "1a", 0, 0, 0], ["Ni", "2g", 0, 0.5, 0.6085], ["Ir", "1b", 0.5, 0.5, 0], ["P", "1c", 0.5, 0.5, 0.5], ["P", "1d", 0, 0, 0.5], ["P", "2g", 0, 0.5, 0.8635]], "relaxed_in": "r²SCAN", "starting_structure": "a calculated one from the Alexandria database"}, "values": {"sites": {"Ir": {"isomer_shift_mm_per_s": -0.51, "quadrupole_splitting_mm_per_s": -2.02, "Vzz_1e21_V_per_m2": -13.1, "asymmetry": 0, "Vzz_axis": "along c", "contact_hyperfine_field_T": null}}}, "ground_state": {"method": "r²SCAN", "program": "dft", "energy_above_hull_meV_per_atom": 64, "magnetic_order": "ferromagnetic", "kind_of_order_is_decided_in_this_method": false}, "notes_on_the_results": {"notes": ["The parameters are for atoms at rest. Velocities are for the γ ray of 73 keV. The splitting has the sign of eQVzz, for the ground level's tabulated quadrupole moment Q of +751 mb (Stone, IAEA, INDC(NDS)-0833, 2021).", "At Ir the calculation gives a contact hyperfine field of +10.4 T, counted as positive along the crystal's net spin moment.", "By Löwdin's projections in the DFT code, Ir's d orbitals hold 8.07 electrons, and dxy + dx²−y² − (dxz + dyz)/2 − dz² is −0.05, with z along the axis of Vzz. These counts move charge from anions to cations, so they compare only between sites with like neighbours, and to about 0.03 electron. A positive imbalance makes Vzz more positive, but uneven p orbitals, which aren't counted, often outweigh it.", "The isomer shift is against Ir metal, from the density at the nucleus by a straight line that is fitted to the measured shifts of 7 sites. So few sites make the known error itself unsure, and five of them are complex ions, which we calculated in salts of our own choice.", "The remaining notes are on the crystal's structure and ground state.", "The magnetic order is undecided, since the lowest states are too close to rank with confidence."]}, "run_times": {"this_property": ["r²SCAN single point with electric field gradients (10 atoms, 2,352 k-points, spin-polarised): 2.3 min on 16 vCPUs (Intel Xeon).", "r²SCAN single point with electric field gradients on a coarser k-mesh as a check (10 atoms, 1,152 k-points, spin-polarised): 6.2 min on 4 vCPUs (Intel Xeon).", "r²SCAN single point (10 atoms, 576 k-points, spin-polarised): 46 s on 16 vCPUs (AMD EPYC).", "Together these used 74 vCPU-minutes."]}}